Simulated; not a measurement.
{"formula": "Zn2MnSbO6", "space_group": "P1", "property": "effective masses", "method": {"name": "r²SCAN+U without spin–orbit coupling or phonons, as the bare bands' conductivity masses, averaged over each edge's carriers at 300 K", "program": "The DFT code and BoltzTraP2 26.3.1"}, "notes": ["A carrier's mass is the harmonic mean over directions.", "The distance to the next band is the least at one k-point, among the states within 0.1 eV of the edge.", "The moments are held in their order, which a real crystal may have lost at 300 K. Another order, even of nearly the same energy, can halve or double a heavy mass.", "These masses can depend strongly on the U, and with the same U two codes differed by a quarter in one of our tests. Real carriers in such a crystal may hop as small polarons, which are left out.", "The remaining notes are on the crystal's structure and ground state.", "In our tests on oxides, the gap in r²SCAN with a U missed measured ones by 0.5 eV on average, and was about as often too wide as too narrow.", "r²SCAN+U can choose the wrong magnetic order, or give one to a crystal that really has none."], "caution": "Some of these results are doubtful; see the notes after them.", "values": {"electron_mass_mₑ": 3.7, "electron_masses_by_direction_mₑ": {"at 3° from c": 1.8, "at 11° from a": 6.0, "at 12° from the normal to the ac plane": 11}, "electron_density_of_states_mass_mₑ": 5.4, "effective_density_of_conduction_states_at_300_K_per_cm3": 3.2e+20, "distance_to_the_next_conduction_band_of_its_spin_eV": 1.57, "hole_mass_mₑ": 7.0, "hole_masses_by_direction_mₑ": {"at 16° from the normal to the ac plane": 3.3, "at 12° from [101]": 12, "at 14° from [11−1]": 22}, "hole_density_of_states_mass_mₑ": 10, "effective_density_of_valence_states_at_300_K_per_cm3": 8.2e+20, "distance_to_the_next_valence_band_of_its_spin_eV": 0.35}, "structure": {"cell": {"a": 5.074, "b": 5.203, "c": 5.343, "alpha": 63.14, "beta": 89.91, "gamma": 62.11}, "sites": [["Zn", "1a", 0, 0, 0], ["Zn", "1a", 0.4829, 0.0186, 0.4925], ["Mn", "1a", 0.267, 0.4602, 0.8409], ["Sb", "1a", 0.7694, 0.4551, 0.3479], ["O", "1a", 0.046, 0.2935, 0.1195], ["O", "1a", 0.1568, 0.2933, 0.6281], ["O", "1a", 0.3894, 0.5625, 0.1153], ["O", "1a", 0.5261, 0.5789, 0.6158], ["O", "1a", 0.6765, 0.9191, 0.1515], ["O", "1a", 0.8644, 0.9902, 0.6202]], "relaxed_in": "r²SCAN+U (U = 1.7 eV on Mn)", "starting_structure": "a calculated one from the Alexandria database"}, "ground_state": {"method": "r²SCAN+U", "program": "dft", "energy_above_hull_meV_per_atom": 41, "magnetic_order": "antiferromagnetic"}, "notes_on_the_results": {"notes": ["The gap of these bands, 1.55 eV, is well under HSE06's, 2.90, but HSE06 can overstate the gaps of such compounds, so either may be the nearer.", "The magnetic cell is twice as large as the crystal's primitive cell. That folds the bands, so the next band can be the same one, brought from another wavevector."], "on_the_method": {"known_error": "We have no test on magnets or on bands as narrow as its electrons' and holes', whose masses depend strongly on the functional and the U, and whose real carriers often hop as small polarons."}}, "run_times": {"this_property": ["r²SCAN+U single point with band energies, 6 runs (20 atoms, 192 k-points, spin-polarised): from 44 s (bands at 1 k-point) to 98 s (bands at 287 k-points) on 16 vCPUs (AMD EPYC), summing to 8.0 min.", "BoltzTraP2, band interpolation and Boltzmann transport (20 atoms, 6 bands, 651 irreducible k-points): 10 s on 4 vCPUs (AMD EPYC).", "Together these used 2.1 vCPU-hours."]}}